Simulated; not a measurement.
{"formula": "Fr2MnI5", "space_group": "I4mm", "property": "band gap", "method": {"name": "HSE06, without phonons or spin–orbit coupling", "program": "dft", "known_error": "We have no test on such magnets, and in our tests on 44 magnetic insulators of 3d metals HSE06 missed the measured gap by 0.7 eV on average."}, "notes": ["The least direct gap is taken within one spin.", "Spin–orbit coupling, which is left out, may narrow this gap.", "In our tests on 207 iodides, it took 0.2 eV off the gap in the median, and up to 0.5.", "HSE06 can hold up moments and open a false gap in a compound that is really a metal, as many with one d electron or a mixed valence are.", "HSE06 with spin–orbit coupling isn't set up here for magnets.", "Coordinates of k are in the reciprocal axes of the conventional cell.", "The remaining notes are on the crystal's structure and ground state.", "Nearly all the compounds of Fr from which the hull is built are copies of like elements' compounds, so a missing competing phase is likelier than usual.", "The ground state's two gaps alone don't show whether spin–orbit coupling has inverted the bands.", "r²SCAN+U+rVV10 can choose the wrong magnetic order, or give one to a crystal that really has none."], "structure": {"cell": {"a": 8.34, "c": 10.935}, "sites": [["Fr", "4b", 0, 0.5, 0], ["Mn", "2a", 0, 0, 0.2069], ["I", "2a", 0, 0, 0.9564], ["I", "8c", 0.229, 0.229, 0.252]], "relaxed_in": "r²SCAN+U+rVV10 (U = 1.7 eV on Mn)", "starting_structure": "a guess, made by putting other elements into another crystal's structure, with its cell estimated from like compounds, by learned potentials and a fit to DFT's volumes"}, "values": {"band_gap_eV": 0.67, "gap_type": "indirect", "valence_top_at": "zone-boundary point k = (0.5, 0, 0.5)", "conduction_bottom_at": "zone-boundary point k = (0.5, 0.5, 0.5)", "least_direct_gap_eV": 0.76, "least_direct_gap_at": "zone-boundary point k = (0.5, 0.5, 0)", "band_gap_with_spin_orbit_eV": null, "sizes_of_the_largest_moments_within_atomic_spheres_μB": {"Mn": 4.26}}, "ground_state": {"method": "r²SCAN+U+rVV10", "program": "dft", "energy_above_hull_meV_per_atom": 72, "band_gap_eV": 0.33, "band_gap_with_spin_orbit_eV": 0.1, "magnetic_order": "ferromagnetic"}, "notes_on_the_results": {"notes": ["Both edges belong to the majority spin."]}, "run_times": {"this_property": ["HSE06 single point with band energies, 2 runs (8 atoms, 3×3×3 k-mesh, bands at 5 k-points, spin-polarised): 46 to 55 s each on 32 vCPUs (Intel Xeon).", "PBEsol+U single point, 2 runs (8 atoms, 2×2×2 k-mesh, spin-polarised): 22 to 28 s each on 4 vCPUs (Intel Xeon).", "PBEsol+U search for the lowest filling of the orbitals (8 atoms, 2×2×2 k-mesh, spin-polarised, light settings): 9 s on 4 vCPUs (Intel Xeon).", "Together these used 58 vCPU-minutes."]}}